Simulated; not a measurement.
{"formula": "SrCrO3", "space_group": "I4/mcm", "property": "orbital make-up of the electronic states", "method": {"name": "r²SCAN+U (U = 1 eV on Cr), with Löwdin's projections of the states", "program": "our DFT code", "known_error": "In our tests on eleven compounds of Cr to Ni, VASP's U, which acts on other orbitals than our DFT code's, gave the d states 1 to 9 points more of the valence edge, in one made the lowest empty state another band's, and moved the d states' centre up by up to 0.4 eV and the anion's p down by up to 0.6 in the five where those were compared, while another choice of orbitals often changes a share by 10 to 60% of itself."}, "notes": ["Our DFT code projects the states on free atoms' orbitals, made orthogonal by Löwdin's method, and our own script averages over energy, so counts and shares are approximate.", "A shell's centre is the mean energy of the middle 80% of its filled states, over all its element's atoms, and its marks are the means around their 10% and 90% points. Its count includes its share of the bonds, so a formally empty shell has one too.", "What a shell has below the lowest energy that is counted, as in the 2s bands of N, O and F, is left out, so its count can be short.", "Energies are from the valence-band top, and states are counted down to −12 eV. A shell may have gaps between its marks, so its centre is a mean and needn't be a level. Weight in a distant band can pull a mark far out, and the centre too.", "The U lowers the filled states of the shell that it acts on and raises the empty ones, so these figures depend on its size.", "The shares of the highest filled and the lowest empty state are means over any states that are degenerate with them. Those within 0.3 eV can differ, since a flatter band nearby can outweigh that state.", "The rest of the states lies in shells that aren't named, such as most elements' outer s, or in no orbital, as between the atoms. Most metals' empty p shells aren't projected on, so their neighbours' counts and shares take in part of that weight.", "The empty d shell of Sr is projected on for the shares, and not for the counts.", "The d shell of Sr is wide enough to take in part of the neighbours' states, so its weight in the filled states can be too high.", "The remaining notes are on the crystal's structure and ground state.", "r²SCAN+U can choose the wrong magnetic order, or give one to a crystal that really has none.", "With a U, an order of the d orbitals can distort a crystal far more than it really does."], "caution": "The crystal's structure or ground state is in some doubt; see the notes after the results.", "structure": {"cell": {"a": 5.451, "c": 7.497}, "sites": [["Sr", "4a", 0, 0, 0.25], ["Cr", "4d", 0, 0.5, 0], ["O", "4b", 0, 0.5, 0.25], ["O", "8h", 0.2452, 0.7452, 0]], "relaxed_in": "r²SCAN+U (U = 1 eV on Cr)", "starting_structure": "a calculated one from the Open Quantum Materials Database"}, "values": {"filled_shells": {"Cr 3d": {"electrons_per_atom": 4.0, "centre_eV": -3.69, "lower_mark_eV": -5.6, "upper_mark_eV": -0.6}, "O 2p": {"electrons_per_atom": 5.0, "centre_eV": -3.19, "lower_mark_eV": -5.5, "upper_mark_eV": -1.0}}, "shares_within_0.3_eV_of_the_valence_band_top_percent": {"O 2p": 55, "Cr 3d": 40, "Sr 4d": 3, "the rest": 2}, "shares_within_0.3_eV_of_the_conduction_band_bottom_percent": {"Cr 3d": 62, "O 2p": 32, "Sr 4d": 3, "the rest": 4}, "shares_of_the_highest_filled_state_percent": {"O 2p": 60, "Cr 3d": 37, "the rest": 3}, "shares_of_the_lowest_empty_state_percent": {"Cr 3d": 64, "O 2p": 29, "Sr 4d": 3, "the rest": 4}}, "ground_state": {"method": "r²SCAN+U", "program": "our DFT code", "energy_above_hull_meV_per_atom": 32, "magnetic_order": "antiferromagnetic"}, "notes_on_the_results": {"notes": ["The remaining notes are on the crystal's structure and ground state.", "The crystal's structure is within 0.1 Å of space group P4/mmm.", "The starting structure has space group Imma with 10 atoms in the primitive cell.", "The electrons with a U may settle in several states, and this is the lowest that a search found in this cell.", "In our tests on oxides of tetravalent or pentavalent Cr, so narrow a gap in r²SCAN with a U was typically a quarter of HSE06's. So it may be several times too narrow, though the only one that we could set against measurement was too wide.", "The search for the ground state also went on from the structure and moments of another calculation of this crystal, which had ended lower than its usual starts, and whose times aren't counted here. That calculation began from its own structure, in space group I4/mcm, which may have been a measured one."]}, "run_times": {"this_property": ["Our DFT code, r²SCAN+U single point with density of states, 2 runs (20 atoms, 144 k-points, 800-point k-mesh for the density of states, spin-polarised): 24 to 27 s each on 16 vCPUs (Intel Xeon).", "Of these, the runs added for the analysis of the shells (methods run: r²SCAN+U) used 6.4 vCPU-minutes.", "A calculation may also rest on runs that weren't added for it."]}}